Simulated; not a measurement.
{"formula": "Sc7Sn3", "space_group": "Immm", "property": "a calculation that gave no result", "of": {"calculation": "magnetocrystalline anisotropy", "settings": {"functional": "r2SCAN", "self-consistent": false}}, "method": {"name": "magnetocrystalline anisotropy, for the crystal as relaxed in r²SCAN", "program": "dft"}, "notes": ["The remaining notes are on the crystal's structure and ground state.", "r²SCAN can give a metal moments that are too large, or that the real one lacks, and can choose the wrong order."], "caution": "The crystal's structure or ground state is in some doubt; see the notes after the results.", "structure": {"cell": {"a": 4.865, "b": 6.238, "c": 15.075}, "sites": [["Sc", "2a", 0, 0, 0], ["Sc", "4j", 0.5, 0, 0.3021], ["Sc", "8l", 0, 0.2506, 0.3931], ["Sn", "2d", 0.5, 0, 0.5], ["Sn", "4i", 0, 0, 0.1978]], "relaxed_in": "r²SCAN", "starting_structure": "a calculated one from the Alexandria database"}, "ground_state": {"method": "r²SCAN", "program": "dft", "energy_above_hull_meV_per_atom": 34, "magnetic_order": "ferromagnetic"}, "notes_on_the_results": {"notes": ["The anisotropy is not settled, since the spins' response to spin–orbit coupling could not be solved.", "The remaining notes are on the crystal's structure and ground state.", "The crystal's relaxation moved far from the starting structure.", "The crystal's relaxation began in space group C2/m with 10 atoms in the primitive cell, and ended within 0.03 Å of the higher symmetry of space group Immm."]}, "run_times": {"this_calculation": ["r²SCAN single point with force-theorem magnetic anisotropy, stopped by an error (10 atoms, 243 k-points, spin-polarised): 74 s on 16 vCPUs (Intel Xeon)."]}}